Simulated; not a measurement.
{"formula": "PbRuCl6", "space_group": "C2/m", "property": "band gap", "method": {"name": "HSE06, without phonons or spin–orbit coupling", "program": "dft", "known_error": "In our one test on a magnet of a 4d or 5d metal HSE06's gap was about 2 eV wider than the measured one, and in 44 magnetic insulators of 3d metals it missed by 0.7 eV on average."}, "notes": ["Whether the gap is direct is judged in the zone of the magnetic cell, which is twice as large as the crystal's primitive cell and folds its bands.", "Spin–orbit coupling, which is left out, may change this gap.", "The remaining notes are on the crystal's structure and ground state.", "The magnetic orders were compared without spin–orbit coupling, which is strong on Ru, and can change which is lowest.", "r²SCAN+rVV10 can choose the wrong magnetic order, or give one to a crystal that really has none."], "values": {"band_gap_eV": 1.77, "gap_type": "direct", "least_direct_gap_eV": 1.77, "band_gap_with_spin_orbit_eV": null}, "structure": {"cell": {"a": 7.78, "b": 8.825, "c": 7.288, "beta": 119.84}, "sites": [["Pb", "2a", 0, 0, 0], ["Ru", "2c", 0, 0, 0.5], ["Cl", "4i", 0.2776, 0, 0.4663], ["Cl", "8j", 0.136, 0.1848, 0.7672]], "relaxed_in": "r²SCAN+rVV10", "starting_structure": "a calculated one from the Alexandria database"}, "ground_state": {"method": "r²SCAN+rVV10", "program": "dft", "energy_above_hull_meV_per_atom": 71, "band_gap_eV": 0.5, "band_gap_with_spin_orbit_eV": 0.49, "magnetic_order": "antiferromagnetic"}, "notes_on_the_results": {"notes": ["HSE06 with spin–orbit coupling isn't set up here for magnets. The change that the coupling makes in r²SCAN+rVV10 would leave a gap of 1.76 eV, but what it does to this partly filled shell there needn't hold in HSE06."]}, "run_times": {"this_property": ["HSE06 single point with band energies (16 atoms, 18 k-points, bands at 7 k-points, spin-polarised): 83 s on 16 vCPUs (Intel Xeon)."]}}